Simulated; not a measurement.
{"formula": "Ce2Ti2O5Se2", "space_group": "I4/mmm", "property": "band gap", "method": {"name": "HSE06, without phonons or spin–orbit coupling", "program": "dft", "known_error": "We have no test on such magnets, and in our tests on 44 magnetic insulators of 3d metals HSE06 missed the measured gap by 0.7 eV on average."}, "notes": ["The remaining notes are on the crystal's structure and ground state.", "r²SCAN leaves the 4f electron of trivalent Ce at the Fermi level, which can make an insulator a metal. A partly filled 4f shell has several states in r²SCAN, and a calculation can end in one that is up to 0.1 eV per atom above the lowest.", "Without a U, r²SCAN can turn an insulating oxide or halide with moments into a metal.", "r²SCAN can give a metal moments that are too large, or that the real one lacks, and can choose the wrong order."], "caution": "The crystal's structure or ground state is in some doubt; see the notes after the results.", "values": {"band_gap_eV": 0.34, "gap_type": "direct", "valence_top_at": "Γ", "conduction_bottom_at": "Γ", "least_direct_gap_eV": 0.34, "sizes_of_the_largest_moments_within_atomic_spheres_μB": {"Ce": 0.95}}, "structure": {"cell": {"a": 3.889, "c": 24.302}, "sites": [["Ce", "4e", 0, 0, 0.3438], ["Ti", "4e", 0, 0, 0.0738], ["O", "2a", 0, 0, 0], ["O", "8g", 0, 0.5, 0.0924], ["Se", "4e", 0, 0, 0.2019]], "relaxed_in": "r²SCAN", "starting_structure": "a calculated one, made by putting other elements into a structure from the Materials Project or the Crystallography Open Database and relaxing it with the learned potential PET-OMat"}, "ground_state": {"method": "r²SCAN", "program": "dft", "energy_above_hull_meV_per_atom": 12, "band_gap_eV": 0.0, "magnetic_order": "ferromagnetic", "kind_of_order_is_decided_in_this_method": false}, "notes_on_the_results": {"notes": ["Both edges belong to the majority spin.", "The remaining notes are on the crystal's structure and ground state.", "The magnetic order is undecided, since the lowest states are too close to rank with confidence."]}, "run_times": {"this_property": ["HSE06 single point with band energies, unfinished (11 atoms, 135 k-points, bands at 9 k-points, spin-polarised): 5.0 h on 16 vCPUs (Intel Xeon).", "PBEsol+U single point, 3 runs (11 atoms, 15 k-points, spin-polarised): 10 to 22 s each on 4 vCPUs (AMD EPYC), summing to 46 s.", "PBEsol+U search for the lowest filling of the orbitals (11 atoms, 15 k-points, spin-polarised, light settings): 8 s on 4 vCPUs (AMD EPYC).", "HSE06 single point with band energies, 2 runs (11 atoms, 135 k-points, spin-polarised): 3.5 h (bands at 8 k-points) and 3.9 h (bands at 9 k-points) on 16 vCPUs (Intel Xeon).", "Together these used 200 vCPU-hours."]}}